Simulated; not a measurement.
{"formula": "Hf6Co16Si7", "space_group": "Fm-3m", "property": "surface energy and work function", "of": {"face": "(1 1 0)", "terminations": ["half a plane of Co, with 2 Hf at 0.42 Å beneath it as cut", "half a plane of Co, with Hf2Co8Si3 at 1.23 Å beneath it as cut"]}, "method": {"name": "r²SCAN on a slab", "program": "dft", "known_error": "In our r²SCAN tests on four faces of Fe and Ni, work functions were 0.25 to 1.0 eV too low, and Fe's mean surface energy matched measurement; other magnets' are untested."}, "notes": ["The slab was started in the crystal's magnetic order, and no other was tried at the face.", "The surface stress is rough: in our test on one face of a metal, it went from 0.8 to 1.9 N/m with the mesh and the thickness.", "The moments are sizes, for each element's outermost atoms, however deep those lie. Each is within a sphere whose radius is about 0.4 of its atom's shortest bond, so a change in that bond at the face changes the value by that alone.", "The cut leaves half of one plane on each side, and a face that ends in a whole plane can have very different values.", "The cut breaks 16.6 Co–Si (2.31 to 2.48 Å), 16.6 Hf–Co (2.74 to 2.79 Å), 15.5 Co–Co (2.47 to 2.71 Å), 8.9 Hf–Si (2.87 Å) and 6.6 Hf–Hf (3.31 Å) bonds per nm², for the two new faces together.", "The slab's two sides differ, so its energy and stress are their means, and any pair of numbers is in the order of the terminations.", "The slab is bare and stoichiometric. A learned potential (PET-OMat) chose its cut and starting positions, from which r²SCAN relaxed it, with its middle held. A reconstruction may have been missed, and no other thickness was tried.", "The values leave out spin–orbit coupling.", "The remaining notes are on the crystal's structure and ground state.", "r²SCAN can give a metal moments that are too large, or that the real one lacks, and can choose the wrong order."], "structure": {"cell": {"a": 11.3}, "sites": [["Hf", "24e", 0.293, 0, 0], ["Co", "32f", 0.1197, 0.1197, 0.1197], ["Co", "32f", 0.3272, 0.3272, 0.3272], ["Si", "4a", 0, 0, 0], ["Si", "24d", 0, 0.25, 0.25]], "relaxed_in": "r²SCAN", "starting_structure": "a calculated one from the Materials Project", "slab": {"atoms": 87, "thickness_A": 12.0, "surface_cell": {"a": 7.99, "b": 11.3, "gamma": 90.0}}}, "values": {"mean_surface_energy_J_per_m2": 2.53, "work_function_eV": [4.28, 4.26], "mean_tensile_surface_stress_averaged_over_directions_N_per_m": 1.6, "outer_atoms_move_out_from_slab_middle_A": [{"Co": -0.14}, {"Co": -0.08}], "moment_within_spheres_of_topmost_atoms_μB": [{"Co": 1.24}, {"Co": 2.14}], "their_moment_within_spheres_in_the_crystal_μB": [{"Co": 1.13}, {"Co": 1.13}]}, "ground_state": {"method": "r²SCAN", "program": "dft", "energy_above_hull_meV_per_atom": 0, "magnetic_order": "antiferromagnetic"}, "notes_on_the_results": {"notes": ["Another cut of this face gives 2.47 J/m², as the mean of its two sides."]}, "run_times": {"this_property": ["The learned potential PET-OMat, first guess at the structure, which DFT may not use (29 atoms): 9 s on 4 vCPUs (AMD EPYC).", "The learned potential PET-OMat, screening and relaxations of candidate slabs, 3 runs (at most 96 atoms): from 33 s (1 face) to 87 s (4 faces) on 16 vCPUs, summing to 3.0 min.", "r²SCAN relaxation in a fixed cell, 5 runs (spin-polarised, cell with vacuum, 6 steps): from 3.1 min (58 atoms, 25 k-points) to 12 min (87 atoms, 20 k-points) on 16 vCPUs (Intel Xeon), summing to 33 min.", "r²SCAN relaxation in a fixed cell (87 atoms, 20 k-points, spin-polarised, cell with vacuum, 6 steps): 30 s on one H100 GPU.", "r²SCAN single point, 7 runs (spin-polarised): from 4.3 min (58 atoms, 49 k-points, cell with vacuum) to 10 min (87 atoms, 35 k-points, cell with vacuum) on 16 vCPUs, summing to 48 min.", "r²SCAN single point, 2 runs (spin-polarised): 11 s (29 atoms, 490 k-points) and 20 s (87 atoms, 35 k-points, cell with vacuum) on one H100 GPU.", "Together these used 22 vCPU-hours and 60 s of an H100.", "These runs were for 6 cuts of its faces together."]}}